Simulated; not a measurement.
{"formula": "Ba2In2Al", "space_group": "C2/m", "property": "Bader charges", "method": {"name": "r²SCAN, with Bader's analysis of the density", "program": "our DFT code", "known_error": "In our tests on over 100 crystals, our DFT code's and VASP's mean charges of an element differed by 0.01 e in the median, and by about 0.3 e at most, in perchlorates, where our DFT code's match a calculation with all the electrons."}, "notes": ["Sites are numbered by element in the order of the structure's list, and are given only where an element's atoms differ by 0.05 e or more.", "A Bader charge is not an oxidation state: in a salt it's usually smaller, and in an alloy it also counts how the atoms share the space.", "Our own script averages the atoms' charges, and gives any maximum of the density on a bond between two like atoms of a non-metal or metalloid to those atoms.", "Electrons between the atoms, as in an electride, count as an atom's unless the density has a maximum there."], "structure": {"cell": {"a": 13.159, "b": 4.784, "c": 12.54, "beta": 117.2}, "sites": [["Ba", "4i", 0.0033, 0, 0.1563], ["Ba", "4i", 0.1907, 0, 0.6136], ["In", "4i", 0.3172, 0, 0.9418], ["In", "4i", 0.4848, 0, 0.6176], ["Al", "4i", 0.3034, 0, 0.1654]], "relaxed_in": "r²SCAN", "starting_structure": "a calculated one from the Alexandria database"}, "values": {"mean_charges_e": {"Ba": 1.15, "In": -1.08, "Al": -0.15}, "charges_of_unlike_sites_e": {"In1": -0.95, "In2": -1.21}, "mean_basin_volumes_Å3": {"Ba": 32.5, "In": 42.1, "Al": 26.4}}, "ground_state": {"method": "r²SCAN", "program": "our DFT code", "energy_above_hull_meV_per_atom": 24, "magnetic_order": "none"}, "run_times": {"this_property": ["Our DFT code, r²SCAN single point with Bader charges (10 atoms, 288 k-points): 16 s on 16 vCPUs (AMD EPYC)."]}}